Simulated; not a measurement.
{"formula": "Li5AlO4", "space_group": "Pmmn", "property": "phonon spectrum", "method": {"name": "harmonic phonons by finite displacements in r²SCAN", "program": "The DFT code for the forces and phonopy 4.13 for the interpolation, with our own scripts for the force constants and sums", "known_error": "In our tests of r²SCAN on insulators without moments, the highest optical frequency at Γ, without any longitudinal shift, was typically 1.3% from the measured one (91 crystals) and the entropy at 298 K 1.2% (62), with nine in ten within about 6 and 4%, but one soft polar mode was 30% too low."}, "notes": ["The force constants are from frozen waves at 9 distinct wavevectors, on a superlattice that is at least 15 Å across.", "The LO–TO splitting is from Born charges and ε∞ found by perturbation theory with r²SCAN.", "The optical frequencies at Γ are without the shift of the longitudinal modes.", "The sums over the modes are given whether or not the crystal survives to each temperature, and leave out anharmonicity and thermal expansion.", "An instability between the calculated wavevectors could be missed, as could a weak one to a uniform strain.", "The Debye temperature is that of a Debye spectrum with the same mean frequency, and can lie far from the usual one, which rests on the sound waves.", "The dispersion's lines are in the reciprocal axes of the conventional cell, and run from Γ up to the wave that doubles the primitive cell. A point with * is interpolated, which is least sure for the lowest branches, and can make a real mode imaginary. At ζ = 0 the longitudinal modes have their shift for that direction.", "Wavevectors q are in the reciprocal axes of the conventional cell.", "The remaining notes are on the crystal's structure and ground state.", "A real form can lie above another if it is made at high pressure or temperature. DFT can also misrank two forms, as r²SCAN puts rutile above anatase, and hcp Co above bcc.", "The gap in r²SCAN is typically 20 to 30% too narrow, by our tests."], "values": {"has_imaginary_modes": false, "highest_frequency_cm-1": 856, "optical_frequencies_at_gamma_cm-1": [185, 200, 234, 242, 244, 250, 259, 267, 282, 285, 299, 310, 318, 325, 327, 333, 334, 341, 349, 374, 376, 377, 378, 382, 394, 405, 423, 443, 453, 458, 460, 462, 463, 466, 481, 498, 502, 504, 504, 541, 543, 564, 578, 580, 588, 612, 625, 635, 638, 687, 734, 744, 744, 758, 759, 762, 769], "highest_longitudinal_frequency_at_gamma_cm-1": 856, "frequencies_at_zone_boundary_cm-1": {"q = (1/2, 0, 0)": [117, 117, 135, 135, 208, 208, 242, 242, 252, 252, 273, 273, 283, 283, 293, 293, 331, 331, 357, 357, 361, 361, 378, 378, 398, 398, 400, 400, 403, 403, 444, 444, 460, 460, 462, 462, 476, 476, 481, 481, 529, 529, 563, 563, 574, 574, 595, 595, 612, 612, 630, 630, 718, 718, 739, 739, 752, 752, 833, 833], "q = (0, 1/2, 0)": [118, 118, 145, 145, 196, 196, 222, 222, 270, 270, 280, 280, 295, 295, 311, 311, 318, 318, 336, 336, 361, 361, 382, 382, 386, 386, 399, 399, 415, 415, 433, 433, 452, 452, 456, 456, 479, 479, 501, 501, 542, 542, 567, 567, 583, 583, 590, 590, 614, 614, 629, 629, 716, 716, 731, 731, 764, 764, 822, 822], "q = (0, 0, 1/2)": [125, 167, 175, 199, 207, 207, 216, 216, 235, 235, 238, 271, 286, 288, 289, 291, 305, 313, 340, 346, 350, 356, 367, 371, 384, 393, 409, 444, 445, 447, 455, 462, 463, 465, 471, 476, 490, 496, 499, 500, 504, 528, 536, 540, 542, 550, 585, 589, 592, 600, 634, 652, 707, 711, 731, 748, 752, 768, 805, 811], "q = (0, 1/2, 1/2)": [139, 139, 178, 178, 222, 222, 239, 239, 257, 257, 271, 271, 281, 281, 309, 309, 318, 318, 336, 336, 351, 351, 365, 365, 393, 393, 406, 406, 417, 417, 438, 438, 467, 467, 481, 481, 483, 483, 511, 511, 525, 525, 532, 532, 565, 565, 581, 581, 608, 608, 625, 625, 718, 718, 756, 756, 757, 757, 790, 790], "q = (1/2, 1/2, 0)": [153, 153, 160, 160, 207, 207, 215, 215, 264, 264, 284, 284, 298, 298, 312, 312, 322, 322, 345, 345, 350, 350, 378, 378, 382, 382, 401, 401, 407, 407, 430, 430, 438, 438, 469, 469, 472, 472, 512, 512, 550, 550, 559, 559, 574, 574, 594, 594, 616, 616, 618, 618, 706, 706, 740, 740, 748, 748, 845, 845], "q = (1/2, 0, 1/2)": [168, 168, 176, 176, 185, 185, 223, 223, 271, 271, 282, 282, 293, 293, 306, 306, 317, 317, 340, 340, 354, 354, 356, 356, 398, 398, 406, 406, 428, 428, 431, 431, 457, 457, 486, 486, 490, 490, 511, 511, 547, 547, 548, 548, 556, 556, 561, 561, 579, 579, 625, 625, 730, 730, 740, 740, 758, 758, 802, 802], "q = (1/2, 1/2, 1/2)": [198, 198, 212, 212, 216, 216, 239, 239, 248, 248, 265, 265, 269, 269, 289, 289, 303, 303, 342, 342, 363, 363, 366, 366, 377, 377, 422, 422, 434, 434, 439, 439, 449, 449, 486, 486, 496, 496, 519, 519, 524, 524, 537, 537, 573, 573, 574, 574, 588, 588, 601, 601, 730, 730, 745, 745, 768, 768, 791, 791]}, "dispersion_cm-1": {"(ζ, 0, 0)": {"ζ = 0": [0, 0, 0, 185, 200, 234, 242, 244, 250, 259, 267, 282, 287, 299, 310, 318, 325, 327, 333, 337, 341, 349, 376, 377, 378, 380, 382, 394, 405, 423, 443, 453, 458, 460, 462, 466, 481, 498, 498, 502, 505, 541, 543, 564, 578, 580, 584, 588, 613, 625, 635, 674, 687, 734, 744, 744, 758, 759, 769, 856], "ζ = 1/4*": [60, 63, 112, 163, 206, 223, 236, 251, 252, 252, 274, 280, 285, 289, 298, 302, 334, 336, 337, 342, 347, 360, 380, 382, 383, 387, 389, 398, 399, 416, 439, 447, 457, 464, 466, 468, 482, 483, 487, 494, 517, 538, 550, 563, 572, 582, 582, 599, 619, 621, 634, 635, 717, 728, 728, 746, 746, 757, 803, 851], "ζ = 1/2": [117, 117, 135, 135, 208, 208, 242, 242, 252, 252, 273, 273, 283, 283, 293, 293, 331, 331, 357, 357, 361, 361, 378, 378, 398, 398, 400, 400, 403, 403, 444, 444, 460, 460, 462, 462, 476, 476, 481, 481, 529, 529, 563, 563, 574, 574, 595, 595, 612, 612, 630, 630, 718, 718, 739, 739, 752, 752, 833, 833]}, "(0, ζ, 0)": {"ζ = 0": [0, 0, 0, 185, 200, 242, 244, 250, 252, 259, 267, 285, 299, 304, 310, 325, 327, 332, 333, 334, 341, 349, 374, 376, 377, 378, 382, 394, 405, 423, 443, 453, 458, 460, 462, 463, 481, 497, 502, 504, 505, 541, 543, 564, 566, 578, 580, 613, 625, 634, 635, 638, 687, 734, 744, 758, 759, 762, 769, 842], "ζ = 1/4*": [60, 71, 108, 170, 206, 207, 233, 238, 263, 271, 276, 281, 294, 297, 305, 316, 327, 331, 337, 338, 340, 363, 377, 380, 381, 382, 392, 396, 399, 422, 439, 445, 450, 460, 463, 466, 467, 495, 495, 502, 533, 533, 560, 566, 568, 582, 585, 610, 611, 627, 630, 633, 704, 727, 728, 741, 762, 767, 796, 836], "ζ = 1/2": [118, 118, 145, 145, 196, 196, 222, 222, 270, 270, 280, 280, 295, 295, 311, 311, 318, 318, 336, 336, 361, 361, 382, 382, 386, 386, 399, 399, 415, 415, 433, 433, 452, 452, 456, 456, 479, 479, 501, 501, 542, 542, 567, 567, 583, 583, 590, 590, 614, 614, 629, 629, 716, 716, 731, 731, 764, 764, 822, 822]}, "(0, 0, ζ)": {"ζ = 0": [0, 0, 0, 185, 200, 234, 242, 244, 250, 259, 267, 282, 285, 299, 310, 318, 325, 327, 333, 334, 341, 352, 374, 376, 377, 378, 394, 401, 414, 443, 446, 453, 458, 460, 462, 463, 466, 481, 498, 502, 504, 505, 543, 547, 578, 580, 588, 613, 625, 635, 638, 661, 687, 734, 744, 745, 759, 762, 769, 852], "ζ = 1/4*": [78, 100, 148, 185, 206, 216, 220, 234, 252, 257, 270, 271, 272, 283, 289, 296, 316, 335, 340, 340, 351, 355, 357, 377, 380, 401, 404, 417, 432, 438, 450, 450, 458, 465, 470, 474, 477, 480, 491, 493, 504, 521, 551, 554, 560, 571, 584, 591, 609, 610, 649, 652, 692, 726, 738, 755, 755, 769, 771, 838], "ζ = 1/2": [125, 167, 175, 199, 207, 207, 216, 216, 235, 235, 238, 271, 286, 288, 289, 291, 305, 313, 340, 346, 350, 356, 367, 371, 384, 393, 409, 444, 445, 447, 455, 462, 463, 465, 471, 476, 490, 496, 499, 500, 504, 528, 536, 540, 542, 550, 585, 589, 592, 600, 634, 652, 707, 711, 731, 748, 752, 768, 805, 811]}}, "density_of_states": {"bin_width_cm-1": 50, "percent_of_modes": [0, 1, 2, 5, 7, 10, 10, 10, 9, 11, 7, 9, 6, 0, 7, 4, 2, 0]}, "mean_frequency_cm-1": 444, "mean_frequency_by_element_cm-1": {"Li": 440, "Al": 492, "O": 436}, "debye_temperature_of_the_mean_frequency_K": 851, "widest_gap_cm-1": 13, "branch_groups": [{"branches": 52, "range_cm-1": [0, 674], "kinetic_energy_percent": {"Li": 56, "O": 38}}, {"branches": 8, "range_cm-1": [687, 856], "kinetic_energy_percent": {"O": 55, "Al": 32, "Li": 13}}], "zero_point_energy_meV_per_atom": 82.5, "vibrational_free_energy_meV_per_atom": {"50 K": 82, "100 K": 82, "200 K": 78, "298 K": 68, "600 K": 4, "1000 K": -135}, "vibrational_entropy_J_per_K_mol_atoms": {"50 K": 0.2, "100 K": 1.6, "200 K": 7.0, "298 K": 12.9, "600 K": 27.0, "1000 K": 38.9}, "isochoric_heat_capacity_J_per_K_mol_atoms": {"50 K": 0.7, "100 K": 4.1, "200 K": 12.1, "298 K": 17.1, "600 K": 22.5, "1000 K": 24.0}, "isochoric_specific_heat_at_298_K_J_per_g_K": 1.36, "mean_on_site_force_constant_N_per_m": {"Li": 87, "Al": 489, "O": 215}, "rms_displacement_along_one_axis_at_298_K_Å": {"Li": 0.103, "Al": 0.067, "O": 0.079}, "rms_displacement_along_one_axis_at_0_K_Å": {"Li": 0.08, "Al": 0.044, "O": 0.056}, "rms_displacement_by_axis_at_298_K_Å": {"Li": {"a": 0.107, "b": 0.103, "c": 0.098}, "Al": {"a": 0.067, "b": 0.066, "c": 0.069}, "O": {"a": 0.078, "b": 0.081, "c": 0.079}}}, "structure": {"origin_choice": 2, "cell": {"a": 6.272, "b": 6.386, "c": 4.594}, "sites": [["Li", "2a", 0.25, 0.25, 0.2062], ["Li", "8g", 0.011, 0.5524, 0.2544], ["Al", "2b", 0.25, 0.75, 0.7752], ["O", "4e", 0.25, 0.5173, 0.9847], ["O", "4f", 0.5133, 0.25, 0.4308]], "relaxed_in": "r²SCAN", "starting_structure": "a calculated one from the Materials Project"}, "ground_state": {"method": "r²SCAN", "program": "dft", "energy_above_hull_meV_per_atom": 6, "magnetic_order": "none"}, "notes_on_the_results": {"notes": ["The zone's boundary is listed only where a wave doubles the cell. The softest mode there has 54% of its kinetic energy on O, 26% on Li and 20% on Al, and moves the atoms mostly along b. O moves furthest.", "The remaining notes are on the crystal's structure and ground state.", "The crystal lies 6 meV per atom above another structure of this formula, one from the Materials Project in space group Pbca."]}, "run_times": {"this_property": ["r²SCAN single point, 19 runs (20 atoms, 64 k-points): 11 to 17 s each on 4 vCPUs (AMD EPYC), summing to 4.9 min.", "r²SCAN single point, 91 runs: from 8 s (40 atoms, 32 k-points) to 23 s (80 atoms, 16 k-points) on 16 vCPUs, summing to 19 min.", "r²SCAN DFPT permittivity and Born charges with their ground state (20 atoms, 48 k-points, further k-points of its own for the field's response): 10 s on 16 vCPUs (AMD EPYC).", "phonopy, phonon spectrum and thermal properties from given force constants (20 atoms): 5 s on 4 vCPUs (AMD EPYC).", "phonopy, phonon density of states from given force constants (20 atoms): 3 s on 4 vCPUs (AMD EPYC).", "phonopy, phonon dispersion from given force constants (20 atoms): 2 s on 4 vCPUs (AMD EPYC).", "Together these used 5.4 vCPU-hours."]}}